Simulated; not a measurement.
{"formula": "KMgF3", "space_group": "Pm-3m", "property": "a first look at the phonon spectrum and its stability", "method": {"name": "harmonic phonons in a learned potential, starting from the crystal as relaxed in r²SCAN", "program": "the learned potential PET-OMat", "settings": {"potential": "PET-OMat"}, "run_in": "PET-OMat", "by_quantity": ["standard entropy: PET-OMat, harmonic, on a structure that the potential relaxed and DFT didn't, at 298 K", "heat capacity: PET-OMat, harmonic, at constant volume, on a structure that the potential relaxed and DFT didn't, at 298 K", "highest phonon at Γ without LO–TO splitting: PET-OMat, harmonic, on a structure that the potential relaxed and DFT didn't"], "in_general": "The potential, and not DFT, relaxes the crystal. Force constants come from moving each atom in a supercell. A potential has no electric fields or spins, so the LO–TO splitting is missing. In PET-MAD, 14 of 217 non-magnetic crystals known at room temperature have imaginary modes, and nine in ten of the stable ones' entropies lie within 8% of measured ones (CRC Handbook; Robie and Hemingway, 1995). The potential gives the forces, and no DFT is run. Our own scripts relax the crystal, and find the force constants and frequencies at the calculated wavevectors. phonopy interpolates, and the scripts sum over its modes."}, "notes": ["Dispersion: every mode's frequency in cm⁻¹ along three lines from Γ, in the reciprocal axes of the conventional cell, up to the wave that doubles the primitive cell. A point with * is interpolated."], "values": {"has_no_imaginary_phonon_by_a_learned_potential": true, "lowest_optical_phonon_at_Γ_(negative_if_imaginary)_by_a_learned_potential_in_cm⁻¹": 142, "highest_phonon_at_Γ_without_the_LO_shift_by_a_learned_potential_in_cm⁻¹": 433, "lowest_phonon_among_the_waves_that_double_the_cell_(negative_if_imaginary)_by_a_learned_potential_in_cm⁻¹": 86, "most_imaginary_phonon_(negative_or_0_if_there_is_none)_by_a_learned_potential_in_cm⁻¹": 0, "top_of_the_phonon_spectrum_by_a_learned_potential_in_cm⁻¹": 515, "mean_phonon_frequency_by_a_learned_potential_in_cm⁻¹": 246, "ratio_of_the_lowest_phonon_gap's_upper_edge_to_its_lower_(1_if_there_is_no_gap)_by_a_learned_potential": 1, "zero-point_energy_by_a_learned_potential_in_meV_per_atom": 45.7, "vibrational_entropy_at_298_K_by_a_learned_potential_in_J/(K·mol_of_atoms)": 25.5, "harmonic_heat_capacity_at_298_K_by_a_learned_potential_in_J/(K·mol_of_atoms)": 21.8}, "structure": {"cell": {"a": 3.981}, "sites": [["K", "1a", 0, 0, 0], ["Mg", "1b", 0.5, 0.5, 0.5], ["F", "3c", 0, 0.5, 0.5]], "relaxed_in": "r²SCAN", "starting_structure": "a measured one from the Crystallography Open Database"}, "notes_on_the_results": {"notes": ["Harmonic phonons in the learned potential PET-OMat, which learned PBE, from moving each atom in a supercell at least 14 Å across. The potential itself relaxed the crystal, to 13.31 Å³ per atom, and every value here is for that structure, which DFT didn't relax. The potential has no electric fields, so a polar insulator's LO–TO splitting is missing, and the top of its spectrum may be too low.", "Stability: no mode is imaginary at the wavevectors that were calculated, and the interpolation finds none between them, though it can miss a weak instability to a uniform strain.", "At Γ the optical modes are at 142 (×3), 181 (×3), 281 (×3) and 433 (×3) cm⁻¹. The whole spectrum's top is 515 cm⁻¹.", "On the zone's boundary, where a wave doubles the cell, the lowest mode at each point is 86 cm⁻¹ at R, 89 cm⁻¹ at M and 115 cm⁻¹ at X. The softest has 100% of its kinetic energy on F. F moves furthest.", "The spectrum has no gap wider than 6 cm⁻¹.", "The mean frequency is 246 cm⁻¹. By element it is 130 for K, 330 for Mg and 256 for F. At 298 K the root-mean-square displacement along one axis is 0.115 Å for K, 0.078 Å for Mg and 0.110 Å for F.", "The zero-point energy is 45.7 meV per atom, and the vibrational free energy, with it, is 9 meV per atom at 298 K, −99 at 600 K and −300 at 1000 K. At 298 K the entropy is 25.5 and the heat capacity at constant volume 21.8 J/(K·mol of atoms), which is 87% of 3R. These leave out anharmonicity, thermal expansion and any part of the electrons or spins.", "Along (ζ, 0, 0), ζ = 0: 0 (×3), 142 (×3), 181 (×3), 281 (×3), 433 (×3); ζ = 1/8*: 40 (×2), 65, 144 (×2), 160, 182, 182 (×2), 280 (×2), 306, 434 (×2), 443; ζ = 1/4*: 72 (×2), 118, 146 (×2), 186, 187 (×2), 188, 276 (×2), 347, 433 (×2), 463; ζ = 3/8*: 97 (×2), 138 (×2), 150, 189, 195 (×2), 208, 266 (×2), 383, 432 (×2), 463; ζ = 1/2: 115 (×2), 124 (×2), 162, 190, 200 (×2), 214, 259 (×2), 417, 431 (×2), 440.", "Along (ζ, ζ, 0), ζ = 0: as above; ζ = 1/8*: 54, 55, 89, 145, 148, 165, 176, 184, 192, 279, 293, 316, 424, 433, 462; ζ = 1/4: 92, 99, 137, 144, 146, 171, 181, 191, 228, 262, 319, 355, 398, 431, 504; ζ = 3/8*: 105, 112, 126, 134, 168, 186, 193, 199, 236, 272, 329, 378, 386, 429, 486; ζ = 1/2: 89, 113, 127 (×2), 196 (×2), 201 (×2), 215, 291, 320, 393 (×2), 429, 454.", "Along (ζ, ζ, ζ), ζ = 0: as above; ζ = 1/8*: 65 (×2), 106, 149 (×2), 166, 170, 193 (×2), 291 (×2), 324, 424 (×2), 478; ζ = 1/4*: 106 (×2), 133, 142, 146 (×2), 212, 228 (×2), 305 (×2), 353, 397 (×2), 514; ζ = 3/8*: 105, 109 (×2), 132 (×2), 133, 262 (×2), 265, 315 (×2), 361, 374 (×2), 485; ζ = 1/2: 86 (×3), 135 (×3), 273 (×3), 319 (×2), 371 (×3), 481."]}, "run_times": {"this_calculation": ["The learned potential PET-OMat, relaxation, and finite-displacement phonons in a supercell (160 atoms, 30 displacements): 16 s on 4 vCPUs (Intel Xeon).", "phonopy, phonon spectrum and thermal properties from given force constants (5 atoms): 2 s on 4 vCPUs (AMD EPYC).", "phonopy, phonon dispersion from given force constants (5 atoms): 3 s on 4 vCPUs (AMD EPYC).", "Together these used 84 vCPU-seconds."]}}